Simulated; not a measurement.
{"formula": "UAuGa", "space_group": "P6_3/mmc", "property": "Mössbauer parameters", "of": {"nucleus": "197Au"}, "method": {"name": "r²SCAN", "program": "dft", "known_error": "Those of linear gold(I) were 11 to 38% too small, and those of square-planar gold(III) up to 1.9 mm/s off, most of all where the measured one is near zero. These runs use the DFT code's usual PAW data, as the ground state did."}, "notes": ["The hyperfine field rests on the calculated magnetic order, leaves out its orbital and dipolar parts, which can be as large, and isn't given as a value. It has hardly been tested at this nucleus, and may be several times off.", "Spin–orbit coupling is left out, which can move the gradients at and beside U and Au. In our tests it moved some heavy elements' by next to nothing, and Bi's in Bi₂Se₃ by over half.", "The gradients are those of the magnetic state, whose order, uneven filling of the orbitals or slight distortion can give a site a gradient or an asymmetry that the structure's symmetry forbids.", "The line was fitted to shifts from −1.47 to +2.45 mm/s, so one outside that range may be further off.", "The remaining notes are on the crystal's structure and ground state.", "A partly filled 5f shell has several states in r²SCAN, and a calculation can end in one that is up to 0.1 eV per atom above the lowest, with another gap and another ranking of the magnetic orders. In our tests, r²SCAN's volumes for metals with moments on uranium ran from 4% too small to 7% too large.", "DFT can miss strong correlation in the 5f bands of uranium, so the real states at the Fermi level may be quite different.", "r²SCAN can give a metal moments that are too large, or that the real one lacks, and can choose the wrong order."], "caution": "The crystal's structure or ground state is in some doubt; see the notes after the results.", "structure": {"cell": {"a": 4.799, "c": 5.945}, "sites": [["U", "2a", 0, 0, 0], ["Au", "2c", "1/3", "2/3", 0.25], ["Ga", "2d", "1/3", "2/3", 0.75]], "relaxed_in": "r²SCAN", "starting_structure": "a calculated one from the Materials Project"}, "values": {"sites": {"Au": {"isomer_shift_mm_per_s": null, "quadrupole_splitting_mm_per_s": 0.31, "Vzz_1e21_V_per_m2": 2.92, "asymmetry": 0.17, "Vzz_axis": "along c (towards a neighbouring Ga)", "contact_hyperfine_field_T": null}}}, "ground_state": {"method": "r²SCAN", "program": "dft", "energy_above_hull_meV_per_atom": 0, "magnetic_order": "antiferromagnetic"}, "notes_on_the_results": {"notes": ["The parameters are for atoms at rest. Velocities are for the γ ray of 77.3 keV. The splitting has the sign of eQVzz, for the ground level's tabulated quadrupole moment Q of +547 mb (Stone, IAEA, INDC(NDS)-0833, 2021).", "At Au the isomer shift comes out as +4.42 mm/s.", "At Au the calculation gives a contact hyperfine field of size 24.3 T.", "By Löwdin's projections in the DFT code, Au's d orbitals hold 9.45 electrons, and dxy + dx²−y² − (dxz + dyz)/2 − dz² is −0.07, with z along the axis of Vzz. These counts move charge from anions to cations, so they compare only between sites with like neighbours, and to about 0.03 electron. A positive imbalance makes Vzz more positive, but uneven p orbitals, which aren't counted, often outweigh it.", "The isomer shift is against a source in Pt, from the density at the nucleus by a straight line that is fitted to the measured shifts of 12 sites. It misses those by nearly a fifth of their range, so the shift isn't given as a value.", "The remaining notes are on the crystal's structure and ground state.", "The ground state's moments on uranium are the spins alone, without the orbital moments that spin–orbit coupling brings. The real moments on uranium, and their order, may be quite different, and in many such metals they vanish."]}, "run_times": {"this_property": ["r²SCAN single point with electric field gradients (12 atoms, 792 k-points, spin-polarised): 63 s on 16 vCPUs (Intel Xeon).", "r²SCAN single point with electric field gradients on a coarser k-mesh as a check (12 atoms, 378 k-points, spin-polarised): 1.9 min on 4 vCPUs (Intel Xeon).", "r²SCAN single point (12 atoms, 378 k-points, spin-polarised): 77 s on 16 vCPUs (Intel Xeon).", "Together these used 45 vCPU-minutes."]}}